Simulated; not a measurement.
{"material": "amorphous Ti₉₁Bi₉ oxide", "nominal_atomic_percent": {"Bi": 3.05, "O": 66.16, "Ti": 30.8}, "how_its_cells_were_made": "The learned potential PET-MAD-S 1.6 cooled 6 melts of about 100 atoms (starting temperature 2700 to 3300 K) at 60 to 72 K/ps, with its pressure corrected to DFT's, to 45% of their starting temperature, and then to 300 K in a few ps. VASP, in r²SCAN+rVV10 without spin, then relaxed each glass's atoms and volume at 0 K. Springs kept the hot anions from pairing. So fast a quench leaves more disorder than a real glass has, and the composition may really crystallise or unmix.", "cell": "Number 3 of 6. One cell's values scatter about the glass's.", "atoms_in_the_cell": {"Bi": 4, "O": 66, "Ti": 30}, "structure": {"method": "A learned potential's quench, last relaxed in r²SCAN+rVV10 by our DFT code.", "cubic_cell_side_angstrom": 10.662, "positions_angstrom": {"Bi": [[4.15, 3.12, 0.78], [5.27, 9.87, 8.64], [4.7, 5.59, 3.85], [2.06, 7.64, 4.94]], "O": [[0.32, 8.29, 3.92], [6.54, 5.33, 2.05], [7.77, 9.97, 8.56], [2.82, 9.35, 1.15], [4.07, 7.85, 8.77], [3.45, 5.54, 8.2], [9.33, 4.24, 7.03], [3.0, 4.57, 4.96], [6.72, 10.49, 0.17], [8.47, 4.2, 4.11], [10.06, 0.53, 4.15], [5.55, 8.57, 1.7], [1.1, 0.86, 0.12], [3.8, 4.9, 2.02], [2.31, 4.24, 0.14], [0.2, 8.81, 1.28], [2.42, 2.1, 2.49], [8.75, 9.13, 3.77], [1.22, 4.28, 7.07], [2.09, 6.9, 0.12], [6.09, 7.82, 4.05], [8.47, 6.79, 3.06], [7.72, 5.59, 10.16], [3.52, 9.33, 4.22], [2.23, 1.75, 5.33], [4.86, 9.4, 6.52], [8.84, 4.3, 1.68], [7.99, 7.39, 5.87], [7.72, 3.04, 8.78], [7.99, 8.16, 0.98], [6.6, 2.34, 1.6], [9.49, 8.59, 9.5], [9.11, 6.47, 8.02], [1.41, 7.21, 7.14], [6.54, 7.87, 7.85], [6.19, 1.25, 7.95], [0.75, 5.77, 9.01], [10.55, 2.47, 2.17], [4.4, 0.36, 2.14], [1.85, 9.55, 6.05], [4.54, 3.09, 6.61], [1.44, 8.66, 9.16], [0.88, 5.2, 2.65], [9.06, 0.97, 9.79], [1.37, 10.65, 2.88], [10.64, 3.09, 4.62], [10.55, 3.18, 9.93], [10.49, 6.17, 5.32], [0.68, 0.35, 8.12], [7.02, 3.29, 6.29], [3.07, 7.15, 2.72], [7.27, 9.87, 5.86], [7.51, 1.84, 4.35], [3.39, 0.25, 7.75], [2.38, 2.67, 8.41], [8.87, 1.36, 6.52], [3.5, 1.04, 10.41], [4.81, 0.94, 4.98], [9.8, 8.93, 6.73], [6.97, 10.37, 3.09], [10.07, 6.36, 0.61], [4.89, 6.78, 6.1], [5.59, 3.59, 3.8], [9.32, 0.11, 1.38], [6.36, 5.11, 7.93], [4.96, 3.48, 9.52]], "Ti": [[6.16, 0.57, 1.73], [1.13, 1.68, 3.77], [2.68, 3.39, 6.21], [10.23, 1.7, 0.44], [3.59, 10.51, 5.75], [2.23, 0.98, 8.95], [8.81, 3.14, 5.66], [7.17, 8.46, 2.65], [2.41, 6.98, 8.83], [8.06, 1.19, 8.17], [5.83, 2.42, 5.15], [6.27, 8.25, 5.81], [5.81, 3.14, 8.05], [0.07, 5.71, 7.09], [9.31, 7.38, 4.54], [2.24, 5.74, 1.56], [0.3, 7.8, 10.55], [8.26, 0.18, 4.71], [1.31, 4.01, 9.25], [10.17, 4.06, 3.05], [2.61, 0.5, 1.38], [10.4, 9.77, 2.84], [8.06, 4.89, 8.55], [5.01, 6.46, 7.84], [0.76, 9.34, 7.51], [8.38, 6.15, 1.09], [8.47, 9.89, 10.54], [7.24, 3.82, 2.61], [3.93, 8.84, 2.44], [8.47, 8.23, 7.78]]}}, "density": {"method": "The volume that VASP's r²SCAN+rVV10 gave after the learned potential's quench.", "known_error": "It was 4% from the measured density (root mean square) in 45 oxide glasses and dense films.", "g_per_cm3": 4.56}, "thermal_conductivity": {"method": "Calculated by the harmonic theory of Allen and Feldman, in r²SCAN+rVV10 without spin, by our plane-wave PAW DFT code. That relaxed the cell's atoms again at its volume, to 0.003 eV/Å, and found its force constants by perturbation theory, at 500 eV and Γ. They were interpolated to 4×4×4 wavevectors, with the long-ranged forces of the Born charges. A mode's diffusivity sums its couplings to the others by the heat flux, and we gave that sum's delta function a Gaussian's standard deviation of 1.2 meV, which is four spacings of the lower half of the modes. The modes have Bose–Einstein statistics, and the structure is frozen at every temperature. Anharmonicity, the long free paths of sound waves, any electrons' heat and a film's interfaces are left out.", "known_error": "It usually reads low, and it failed its check on films. For about 55 bulk oxide glasses at room temperature, it gave a median 0.8 of the measured value, and 0.65 to 1.1 for eight in ten. About a quarter of those were measured as diffusivities, which we multiplied by our own heat capacities. For 19 oxide and nitride films the median was 0.8 too, but that range was 0.5 to 1.6, and it predicted the changes between one laboratory's films no better than assuming none. In–Zn and In–Ga–Zn oxides read 0.45 to 0.75, and no oxide of Hf or Zr could be checked. Other temperatures are nearly unchecked, and the cold values can be much lower still, as Si₃N₄'s was at 100 K.", "at_300_k_w_per_m_k": 1.02, "along_x_y_and_z_at_300_k_w_per_m_k": [1.07, 1.01, 0.987], "by_temperature_w_per_m_k": {"100 K": 0.445, "150 K": 0.662, "200 K": 0.823, "250 K": 0.939, "300 K": 1.02, "400 K": 1.13, "500 K": 1.19, "600 K": 1.22}}, "dielectric_response": {"method": "Perturbation theory in r²SCAN+rVV10 by our DFT code, on a shifted 2×2×2 mesh, with the ions' part from the harmonic modes at Γ. One soft mode can dominate that part in a cell.", "known_error": "These weren't themselves checked against measurements. In 356 oxide cells both constants were a median 2% above those of a method in VASP, whose static constant erred by about 25% against measured oxides. That one was 1.6 to 1.8 times too high for five of nine films with much La or Zr, and only 0.4 to 0.6 of the four highest measured constants, those of Nb₂O₅, SrTa₂O₆, LaLuO₃ and a bismuth borate.", "electronic_dielectric_constant": 5.48, "static_dielectric_constant": 29.0, "mean_born_charges_e": {"Bi": 4.83, "O": -2.67, "Ti": 5.23}}, "run_times": ["r²SCAN+rVV10 relaxation, perturbation theory with a field and Allen–Feldman sums in our DFT code (100 atoms): 649 s on 16 vCPUs (AMD EPYC)."]}